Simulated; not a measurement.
{"formula": "CaSn2O5", "space_group": "P-1", "property": "surface energy and band edges", "of": {"face": "(0 0 1)", "terminations": ["O, with Sn at 0.46 Å beneath it as cut", "O, with O at 0.62 Å and Ca at 0.71 Å beneath it as cut"]}, "method": {"name": "r²SCAN on a slab, with HSE06 for the band edges that are marked so", "program": "dft", "known_error": "In our tests on ten faces, ionisation energies were on average 0.4 eV off in HSE06 and 0.8 in r²SCAN, and up to 1.1 and 1.7 too low (MgO), and seven faces' affinities 0.3 and 0.4 eV off on average, and up to 0.9 and 1.2; the surface energy is untested."}, "notes": ["The band edges are the crystal's own, and leave out the face's states in the gap, which either side may hold.", "The cut breaks 9.9 Sn–O (2.01 to 2.14 Å) and 6.6 Ca–O (2.38 to 2.53 Å) bonds per nm², for the two new faces together.", "The slab's two sides differ, so its energy and stress are their means, and any pair of numbers is in the order of the terminations.", "The slab is bare and stoichiometric. A learned potential (PET-OMat) chose its cut and starting positions, from which r²SCAN relaxed it, with its middle held. A reconstruction may have been missed.", "The values leave out spin–orbit coupling.", "The remaining notes are on the crystal's structure and ground state.", "The gap of an oxide of Zn, Cd, In or tetravalent Sn in r²SCAN is often half the real one."], "caution": "The crystal's structure or ground state is in some doubt; see the notes after the results.", "structure": {"cell": {"a": 5.417, "b": 6.108, "c": 7.461, "alpha": 108.29, "beta": 92.13, "gamma": 114.24}, "sites": [["Ca", "2i", 0.3464, 0.7024, 0.2499], ["Sn", "1a", 0, 0, 0], ["Sn", "1b", 0, 0, 0.5], ["Sn", "2i", 0.3706, 0.7363, 0.7628], ["O", "2i", 0.0256, 0.669, 0.871], ["O", "2i", 0.2032, 0.0309, 0.2626], ["O", "2i", 0.263, 0.8581, 0.5656], ["O", "2i", 0.3036, 0.371, 0.6477], ["O", "2i", 0.407, 0.1786, 0.9767]], "relaxed_in": "r²SCAN", "starting_structure": "a guess, made by putting other elements into another crystal's structure, and relaxing or resizing it with learned potentials", "slab": {"atoms": 48, "thickness_A": 20.9, "surface_cell": {"a": 5.42, "b": 6.11, "gamma": 114.2}}}, "values": {"mean_surface_energy_J_per_m2": 1.43, "ionisation_energy_eV": [7.93, 7.23], "electron_affinity_eV": [5.43, 4.74], "ionisation_energy_hse06_eV": [8.74, 8.04], "electron_affinity_hse06_eV": [5.23, 4.54], "filled_surface_states_above_valence_top_eV": 0.71, "mean_tensile_surface_stress_averaged_over_directions_N_per_m": -0.3, "outer_atoms_move_out_from_slab_middle_A": [{"O": 0.12}, {"O": 0.0}]}, "ground_state": {"method": "r²SCAN", "program": "dft", "energy_above_hull_meV_per_atom": 68, "magnetic_order": "none"}, "notes_on_the_results": {"notes": ["Another cut of this face gives 1.44 J/m².", "The remaining notes are on the crystal's structure and ground state.", "Learned potentials relaxed some other structures of this formula and put them higher, and DFT didn't calculate them, so one may still be lower."]}, "run_times": {"this_property": ["The learned potential PET-OMat, first guess at the structure, which DFT may not use (16 atoms): 13 s on 4 vCPUs (AMD EPYC).", "The learned potential PET-OMat, screening and relaxations of candidate slabs, 3 runs (at most 128 atoms): from 2.0 min (1 face) to 16 min (19 faces) on 16 vCPUs (AMD EPYC), summing to 21 min.", "r²SCAN relaxation in a fixed cell, 8 runs (cell with vacuum): from 16 s (32 atoms, 9 k-points, 5 steps) to 70 s (96 atoms, 6 k-points, 7 steps) on 16 vCPUs (AMD EPYC), summing to 4.6 min.", "r²SCAN single point, 12 runs: from 12 s (32 atoms, 48 k-points) to 52 s (64 atoms, 12 k-points, cell with vacuum) on 16 vCPUs (AMD EPYC), summing to 5.3 min.", "r²SCAN single point, 5 runs: from 17 s (16 atoms, 4×4×4 k-mesh) to 28 s (32 atoms, 6 k-points, cell with vacuum) on 4 vCPUs (AMD EPYC), summing to 1.8 min.", "r²SCAN single point with band energies, 4 runs (cell with vacuum): from 43 s (48 atoms, 12 k-points, bands at 29 k-points) to 1.9 min (96 atoms, 12 k-points, bands at 17 k-points) on 16 vCPUs (AMD EPYC), summing to 5.3 min.", "r²SCAN single point with band energies, 2 runs (16 atoms, bands at 1 k-point): 14 s (48 k-points) and 16 s (60 k-points) on 4 vCPUs (AMD EPYC).", "HSE06 single point with band energies (16 atoms, 60 k-points, bands at 4 k-points): 30 s on 16 vCPUs (AMD EPYC).", "HSE06 single point, 4 runs (cell with vacuum): from 36 s (32 atoms, 6 k-points) to 89 s (64 atoms, 4 k-points) on 16 vCPUs (AMD EPYC), summing to 4.0 min.", "Together these used 11 vCPU-hours.", "These runs were for 4 cuts of its faces together."]}}